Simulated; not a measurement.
{"formula": "Cr2O5", "space_group": "P-1", "property": "Bader charges", "method": {"name": "r²SCAN+U+rVV10 (U = 1 eV on Cr), with Bader's analysis of the density", "program": "our DFT code", "known_error": "In our tests on over 100 crystals, our DFT code's and VASP's mean charges of an element differed by 0.01 e in the median, and by about 0.3 e at most, in perchlorates, where our DFT code's match a calculation with all the electrons."}, "notes": ["Sites are numbered by element in the order of the structure's list, and are given only where an element's atoms differ by 0.05 e or more.", "A Bader charge is not an oxidation state: in a salt it's usually smaller, and in an alloy it also counts how the atoms share the space.", "Our own script averages the atoms' charges, and gives any maximum of the density on a bond between two like atoms of a non-metal or metalloid to those atoms.", "The remaining notes are on the crystal's structure and ground state.", "r²SCAN+U+rVV10 can choose the wrong magnetic order, or give one to a crystal that really has none."], "caution": "The crystal's structure or ground state is in some doubt; see the notes after the results.", "structure": {"cell": {"a": 4.702, "b": 6.168, "c": 6.477, "alpha": 77.2, "beta": 88.82, "gamma": 87.67}, "sites": [["Cr", "2i", 0.3702, 0.1917, 0.3385], ["Cr", "2i", 0.3898, 0.7302, 0.1803], ["O", "2i", 0.058, 0.7409, 0.1756], ["O", "2i", 0.0424, 0.2064, 0.3601], ["O", "2i", 0.4914, 0.885, 0.3773], ["O", "2i", 0.5007, 0.4634, 0.3084], ["O", "2i", 0.4378, 0.206, 0.0571]], "relaxed_in": "r²SCAN+U+rVV10 (U = 1 eV on Cr)", "starting_structure": "a guess, made by putting other elements into another crystal's structure, and relaxing or resizing it with learned potentials"}, "values": {"mean_charges_e": {"Cr": 2.14, "O": -0.85}, "charges_of_unlike_sites_e": {"O1": -0.68, "O2": -0.61, "O3": -1.06, "O4": -0.93, "O5": -0.98}, "mean_basin_volumes_Å3": {"Cr": 7.4, "O": 15.2}}, "ground_state": {"method": "r²SCAN+U+rVV10", "program": "our DFT code", "energy_above_hull_meV_per_atom": 169, "magnetic_order": "antiferromagnetic"}, "notes_on_the_results": {"notes": ["The remaining notes are on the crystal's structure and ground state.", "The crystal's relaxation moved far from the starting structure.", "Another structure of this formula, one from the Materials Project in space group Pmmn, lies 58 meV per atom below the crystal.", "In our tests on oxides of tetravalent or pentavalent Cr, so narrow a gap in r²SCAN with a U was typically a quarter of HSE06's. So it may be several times too narrow, though the only one that we could set against measurement was too wide."]}, "run_times": {"this_property": ["Our DFT code, r²SCAN+U+rVV10 single point with Bader charges (28 atoms, 120 k-points, spin-polarised): 1.7 min on 16 vCPUs (Intel Xeon)."]}}